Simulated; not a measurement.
{"material": "amorphous SiO₂/largely crystalline HfO₂ with an oxide layer of 75% Y and 25% Ti", "family": "dipole layers between amorphous silica and largely crystalline hafnia", "design": {"dopant": "Ti", "codopant": "Y", "share": 75}, "added_cations_1e14_per_cm2": {"Ti": 1.81, "Y": 5.44}, "method": "Learned potentials made this structure. NEP89 quenched the two films, and PET-MAD relaxed them, and then, with every mass set to 25 u, melted the middle of the stack at 5000 K, held it at 3200 K for 4.5 ps, cooled it to 1400 K in 9 ps and then to 100 K, and relaxed it. r²SCAN at 500 eV (PAW, Γ point, dipole correction) then relaxed it for up to 12 steps, towards 0.12 eV/Å. Atoms tagged 0 stayed where the potentials put them, and those tagged 2 moved as one body. The undoped stacks' and crystalline oxides' values were calculated beforehand in the DFT code, with the same PAW files. A threshold shift is the vacuum step of a blank, which is the same stack with a layer of HfO₂, less this stack's.", "check_against_measurements": "This method missed its check: for six elements, differences between mean shifts were 0.32 V off, where 0.25 was allowed and predicting no change gives 0.44. That supports a large change's direction, and not its size. The other quantities are unchecked. Measured with Ti alone, in other stacks: about +0.25 V for 1 nm of its oxide (Maeng et al., Applied Physics Letters 96, 082905, 2010). Measured with Y alone, in other stacks: −0.14 V for 0.1 nm of its oxide, and −0.22 V for 0.7 nm (Zheng et al., IEEE Transactions on Electron Devices, 2022).", "limits": "There is no silicon channel, gate metal or fixed charge, and the layer was put at the interface by hand. The potentials have no explicit long-range electrostatics. PET-MAD's energies favour large dipoles more than r²SCAN's do, so it probably exaggerates differences between layers. The slab's free faces can set its gap. The melt's height is fixed by an assumed volume for each oxide, which the added thickness mostly repeats.", "note": "This is one small glass. Its step scatters from glass to glass by 0.6 to 1.2 V, depending on the layer, so only the mean of many is a prediction. A state's shares are as the DFT code divides it among the atoms, and another division would give other shares.", "zero_of_the_shifts": "The blank only adds HfO₂ to HfO₂, which should shift nothing, yet its vacuum step lies 0.26 ± 0.05 V from that of the stack with no layer, for an unknown cause. So the zero of these shifts is unsure by about that much, and those from the blank were mostly more negative than the measured ones. This layer's mean shift is negative from the blank and positive from the stack with no layer, so the calculation doesn't show which way it moves a threshold.", "threshold_shift_of_all_cells_V": {"mean": -0.217, "standard_error": 0.07, "cells": 128, "mean_from_the_stack_with_no_layer": 0.047}, "r2SCAN": {"vacuum_step_hafnia_less_silica_eV": -0.392, "slab_gap_eV": 3.104, "highest_filled_state_shares": {"Si": 0.0, "O": 0.95, "Hf": 0.05, "Ti": 0.0, "Y": 0.0}, "lowest_empty_state_shares": {"Si": 0.0, "O": 0.23, "Hf": 0.06, "Ti": 0.68, "Y": 0.02}, "threshold_shift_V": -0.459, "largest_force_left_eV_per_angstrom": 0.119, "dopants": {"Ti": {"effective_coordination_number": 4.25, "oxygen_bond_angstrom": 1.865, "share_of_its_oxygens_on_Si": 0.11, "share_of_its_oxygens_on_Hf": 0.67}, "Y": {"effective_coordination_number": 4.74, "oxygen_bond_angstrom": 2.25, "share_of_its_oxygens_on_Si": 0.42, "share_of_its_oxygens_on_Hf": 0.32}}, "Si_O_Si_bridges": 44, "oxygens_on_one_Si": 8, "O_O_bonds": 0}, "structure_from_the_learned_potentials": {"cell_angstrom": [10.5, 10.5, 29.0], "elements": "Si O Si O O O O O O Si O O O O Si Si O Si O Si O O O O Si O Si Si O O Si O O Si Si Si O O O Si O Si O O O Si Si Si Si O O O O O O O O O O O Si Si O O Si O O Si O O O O O O O Hf Hf O O Hf O O O Hf O O Hf O Hf O O Hf O Hf O O Hf Hf O O Hf O O Hf O O O O Hf Hf Hf O O O O O Hf O Hf O O O O O O O O Hf Hf O O O Hf Hf Hf O O O O O O Hf Hf O Ti O O O O O O O Y Y O O Y Y O O Y Y O Ti O", "tags": "000101000011010100011110011110011111011001010010000110010001110111100011112121111121212121212111112212112121222211122122222112111221221212221222111111111111111111111", "positions_angstrom": [[9.522, 5.212, 6.376], [1.116, 10.161, 7.586], [8.882, 2.516, 6.369], [2.249, 9.848, 11.863], [2.77, 6.05, 5.543], [8.166, 3.264, 12.333], [8.828, 3.955, 5.592], [6.67, 3.954, 8.942], [2.35, 8.626, 5.661], [1.227, 9.735, 5.997], [6.293, 3.718, 18.534], [7.077, 5.695, 12.031], [7.623, 1.512, 6.102], [4.51, 8.26, 10.072], [9.323, 7.994, 6.316], [3.372, 4.43, 9.113], [2.025, 3.406, 5.281], [4.542, 7.228, 8.826], [2.175, 1.933, 7.332], [3.189, 0.295, 10.956], [8.438, 1.088, 10.676], [0.86, 1.794, 9.596], [2.818, 1.828, 11.389], [5.944, 7.46, 8.008], [6.15, 8.318, 6.628], [4.752, 10.416, 11.334], [6.875, 7.079, 12.941], [10.284, 8.009, 9.422], [2.904, 0.246, 9.352], [8.635, 5.38, 7.744], [1.447, 2.0, 5.874], [7.029, 9.42, 10.275], [6.188, 2.256, 10.891], [8.055, 0.145, 14.209], [8.38, 4.728, 11.727], [1.589, 2.742, 10.744], [1.71, 0.561, 5.154], [4.272, 3.127, 9.37], [5.79, 8.097, 12.23], [3.375, 7.465, 6.112], [9.518, 6.581, 5.533], [7.513, 1.894, 11.767], [7.717, 8.217, 6.208], [4.179, 5.795, 9.527], [3.365, 7.484, 7.737], [2.111, 4.739, 6.257], [9.649, 7.139, 12.173], [8.258, 4.146, 8.719], [6.875, 0.624, 7.268], [3.033, 4.495, 7.553], [9.944, 7.774, 7.822], [7.216, 1.11, 13.127], [0.69, 2.927, 12.05], [5.924, 9.937, 6.72], [8.842, 2.826, 7.967], [9.764, 9.533, 9.809], [4.935, 7.755, 5.656], [0.576, 4.932, 6.756], [10.242, 9.147, 5.627], [1.295, 7.692, 9.802], [8.34, 10.267, 9.726], [5.797, 2.673, 9.378], [5.98, 1.523, 8.26], [9.381, 7.18, 10.555], [5.618, 9.095, 10.961], [8.826, 4.464, 10.19], [1.607, 1.496, 16.95], [1.67, 0.915, 8.484], [10.326, 1.927, 5.997], [8.086, 10.448, 8.113], [2.081, 4.144, 10.066], [8.346, 7.744, 12.937], [0.087, 9.161, 17.332], [6.957, 0.532, 18.148], [1.422, 4.634, 23.842], [8.578, 9.896, 17.429], [8.427, 6.079, 22.312], [9.815, 1.06, 18.048], [2.769, 0.688, 14.439], [10.118, 7.564, 19.708], [2.745, 5.726, 12.817], [1.199, 0.998, 20.082], [6.67, 2.244, 21.836], [10.241, 2.432, 19.78], [1.415, 2.191, 23.779], [8.505, 3.844, 16.495], [3.171, 3.486, 23.418], [1.204, 8.86, 19.75], [6.672, 3.493, 23.422], [1.144, 3.788, 20.194], [4.925, 9.885, 23.838], [4.99, 10.406, 18.277], [10.169, 7.486, 21.821], [3.039, 7.942, 19.683], [8.506, 1.108, 20.286], [5.518, 8.826, 16.832], [9.871, 2.384, 16.398], [1.236, 0.026, 18.377], [6.675, 10.213, 22.025], [8.428, 9.891, 23.836], [6.883, 2.084, 19.662], [3.175, 4.957, 22.026], [1.455, 6.411, 20.2], [6.752, 7.566, 19.75], [10.172, 10.212, 22.015], [8.514, 3.567, 19.648], [3.17, 2.236, 21.83], [8.558, 0.76, 15.725], [4.925, 0.828, 22.316], [10.175, 8.74, 23.404], [1.423, 0.825, 22.304], [10.164, 2.24, 21.825], [2.776, 6.805, 18.084], [3.257, 4.112, 18.169], [8.412, 8.743, 19.205], [8.423, 2.198, 23.788], [4.925, 6.076, 22.315], [4.418, 0.95, 16.514], [3.176, 8.739, 23.408], [6.685, 7.492, 21.83], [3.179, 7.485, 21.826], [3.177, 10.209, 22.018], [4.919, 4.637, 23.846], [8.125, 8.181, 16.443], [5.12, 5.937, 16.519], [1.424, 7.443, 23.774], [5.106, 1.086, 19.93], [1.512, 4.914, 18.696], [8.522, 4.878, 18.18], [8.435, 7.448, 23.787], [6.674, 4.964, 22.033], [3.337, 8.065, 15.008], [8.423, 0.832, 22.31], [1.424, 6.071, 22.308], [4.919, 5.101, 18.3], [4.918, 2.194, 23.792], [8.42, 6.331, 20.212], [4.93, 7.444, 23.785], [8.424, 4.642, 23.843], [10.174, 4.958, 22.022], [4.99, 6.24, 20.03], [6.68, 8.741, 23.414], [10.17, 3.488, 23.414], [1.426, 9.885, 23.829], [6.506, 7.416, 16.277], [0.38, 2.548, 14.71], [3.106, 3.558, 14.947], [1.598, 5.83, 15.466], [6.816, 9.651, 14.54], [5.087, 8.772, 19.574], [9.627, 5.472, 12.516], [9.504, 10.419, 13.515], [4.637, 9.812, 14.909], [1.116, 4.51, 13.758], [10.202, 6.196, 18.211], [0.518, 7.666, 12.74], [3.803, 5.816, 14.748], [0.884, 0.88, 13.189], [3.042, 9.606, 18.196], [6.996, 6.429, 18.032], [2.343, 7.564, 11.654], [1.665, 7.704, 16.374], [6.229, 6.791, 14.396], [2.961, 1.935, 15.763], [0.054, 3.624, 17.927]]}, "structure_after_r2SCAN": {"cell_angstrom": [10.5, 10.5, 29.0], "elements": "Si O Si O O O O O O Si O O O O Si Si O Si O Si O O O O Si O Si Si O O Si O O Si Si Si O O O Si O Si O O O Si Si Si Si O O O O O O O O O O O Si Si O O Si O O Si O O O O O O O Hf Hf O O Hf O O O Hf O O Hf O Hf O O Hf O Hf O O Hf Hf O O Hf O O Hf O O O O Hf Hf Hf O O O O O Hf O Hf O O O O O O O O Hf Hf O O O Hf Hf Hf O O O O O O Hf Hf O Ti O O O O O O O Y Y O O Y Y O O Y Y O Ti O", "tags": "000101000011010100011110011110011111011001010010000110010001110111100011112121111121212121212111112212112121222211122122222112111221221212221222111111111111111111111", "positions_angstrom": [[9.522, 5.212, 6.376], [1.116, 10.161, 7.586], [8.882, 2.516, 6.369], [2.091, 9.864, 11.729], [2.77, 6.05, 5.543], [8.107, 3.244, 12.298], [8.828, 3.955, 5.592], [6.67, 3.954, 8.942], [2.35, 8.626, 5.661], [1.227, 9.735, 5.997], [6.06, 3.496, 18.222], [7.01, 5.621, 11.827], [7.623, 1.512, 6.102], [4.458, 8.36, 9.959], [9.323, 7.994, 6.316], [3.348, 4.446, 9.114], [2.025, 3.406, 5.281], [4.542, 7.228, 8.826], [2.175, 1.933, 7.332], [3.121, 0.307, 10.941], [8.393, 1.116, 10.643], [0.813, 1.754, 9.564], [2.779, 1.855, 11.345], [5.944, 7.46, 8.008], [6.15, 8.318, 6.628], [4.644, 10.364, 11.444], [6.745, 6.954, 12.777], [10.264, 7.998, 9.44], [2.939, 0.286, 9.321], [8.635, 5.38, 7.744], [1.447, 2.0, 5.874], [6.957, 9.48, 10.282], [6.105, 2.248, 10.857], [7.82, -0.01, 13.963], [8.345, 4.686, 11.66], [1.538, 2.736, 10.683], [1.71, 0.561, 5.154], [4.25, 3.145, 9.337], [5.672, 7.954, 12.059], [3.375, 7.465, 6.112], [9.518, 6.581, 5.533], [7.429, 1.894, 11.719], [7.717, 8.217, 6.208], [4.186, 5.8, 9.532], [3.365, 7.484, 7.737], [2.111, 4.739, 6.257], [9.545, 7.124, 12.167], [8.258, 4.146, 8.719], [6.875, 0.624, 7.268], [3.033, 4.495, 7.553], [9.944, 7.774, 7.822], [7.037, 1.127, 13.051], [0.548, 2.861, 11.913], [5.924, 9.937, 6.72], [8.842, 2.826, 7.967], [9.718, 9.518, 9.833], [4.935, 7.755, 5.656], [0.576, 4.932, 6.756], [10.242, 9.147, 5.627], [1.256, 7.678, 9.884], [8.305, 10.27, 9.729], [5.766, 2.688, 9.348], [5.98, 1.523, 8.26], [9.326, 7.164, 10.543], [5.54, 9.101, 10.927], [8.883, 4.414, 10.164], [1.418, 1.268, 16.663], [1.67, 0.915, 8.484], [10.326, 1.927, 5.997], [8.086, 10.448, 8.113], [2.025, 4.129, 9.997], [8.196, 7.637, 12.902], [-0.127, 8.904, 17.001], [6.712, 0.271, 17.798], [1.197, 4.383, 23.474], [8.373, 9.651, 17.162], [8.202, 5.828, 21.944], [9.614, 0.825, 17.733], [2.504, 0.481, 14.209], [9.915, 7.315, 19.353], [2.459, 5.518, 12.607], [0.987, 0.766, 19.734], [6.445, 1.992, 21.468], [10.044, 2.213, 19.432], [1.19, 1.939, 23.411], [8.203, 3.623, 16.185], [2.946, 3.235, 23.05], [0.996, 8.625, 19.409], [6.447, 3.242, 23.054], [0.942, 3.577, 19.791], [4.7, 9.633, 23.47], [4.753, 10.186, 17.929], [9.944, 7.235, 21.453], [2.824, 7.699, 19.33], [8.274, 0.848, 19.914], [5.178, 8.593, 16.416], [9.559, 2.173, 16.111], [1.019, -0.218, 18.048], [6.45, 9.962, 21.657], [8.203, 9.64, 23.468], [6.661, 1.833, 19.322], [2.95, 4.706, 21.658], [1.231, 6.171, 19.815], [6.525, 7.333, 19.419], [9.946, 9.961, 21.647], [8.291, 3.305, 19.297], [2.945, 1.985, 21.463], [8.316, 0.516, 15.477], [4.7, 0.576, 21.948], [9.95, 8.489, 23.036], [1.198, 0.573, 21.936], [9.939, 1.989, 21.457], [2.57, 6.587, 17.724], [3.017, 3.867, 17.762], [8.189, 8.497, 18.895], [8.198, 1.947, 23.42], [4.7, 5.824, 21.947], [4.233, 0.755, 16.18], [2.951, 8.487, 23.041], [6.46, 7.24, 21.462], [2.954, 7.233, 21.458], [2.952, 9.958, 21.65], [4.694, 4.385, 23.478], [7.812, 8.011, 16.14], [4.85, 5.714, 16.226], [1.199, 7.192, 23.406], [4.867, 0.837, 19.574], [1.272, 4.7, 18.278], [8.256, 4.657, 17.874], [8.21, 7.196, 23.419], [6.449, 4.712, 21.665], [3.119, 7.852, 14.365], [8.198, 0.58, 21.942], [1.199, 5.819, 21.94], [4.668, 4.853, 17.99], [4.693, 1.942, 23.424], [8.191, 6.072, 19.84], [4.705, 7.193, 23.417], [8.199, 4.39, 23.475], [9.949, 4.706, 21.654], [4.743, 6.011, 19.69], [6.455, 8.49, 23.046], [9.945, 3.236, 23.046], [1.201, 9.633, 23.461], [6.218, 7.178, 16.008], [0.094, 2.351, 14.467], [2.862, 3.341, 14.633], [1.476, 5.628, 15.309], [6.571, 9.49, 14.158], [4.872, 8.533, 19.18], [9.542, 5.451, 12.491], [9.24, 10.263, 13.222], [4.424, 9.648, 14.522], [0.885, 4.325, 13.644], [9.938, 5.953, 17.858], [0.367, 7.696, 12.808], [3.636, 5.497, 14.436], [0.618, 0.737, 12.958], [2.808, 9.345, 17.786], [6.731, 6.199, 17.707], [2.242, 7.54, 11.82], [1.563, 7.582, 15.976], [6.027, 6.542, 14.155], [2.757, 1.724, 15.509], [-0.189, 3.403, 17.558]]}, "run_times": ["melt and quench of 2 cells with the learned potential PET-MAD, 64 runs (165 atoms): 2,120 to 9,281 s each on 4 vCPUs (AMD EPYC, Intel Xeon).", "r²SCAN relaxation, 128 runs (165 atoms): 113 to 1,138 s each on 16 vCPUs (AMD EPYC, Intel Xeon).", "HSE06 single point, 4 runs (165 atoms): 720 to 931 s each on 16 vCPUs (Intel Xeon)."]}